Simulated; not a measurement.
{"material": "amorphous SiO₂/largely crystalline HfO₂ with an oxide layer of 50% Ac and 50% Ge", "family": "dipole layers between amorphous silica and largely crystalline hafnia", "design": {"dopant": "Ge", "codopant": "Ac", "share": 50}, "added_cations_1e14_per_cm2": {"Ac": 3.63, "Ge": 3.63}, "method": "Learned potentials made this structure. NEP89 quenched the two films, and PET-MAD relaxed them, and then, with every mass set to 25 u, melted the middle of the stack at 5000 K, held it at 3200 K for 4.5 ps, cooled it to 1400 K in 9 ps and then to 100 K, and relaxed it. r²SCAN at 500 eV (PAW, Γ point, dipole correction) then relaxed it for up to 12 steps, towards 0.12 eV/Å. Atoms tagged 0 stayed where the potentials put them, and those tagged 2 moved as one body. The undoped stacks' and crystalline oxides' values were calculated beforehand in the DFT code, with the same PAW files. A threshold shift is the vacuum step of a blank, which is the same stack with a layer of HfO₂, less this stack's.", "check_against_measurements": "This method missed its check: for six elements, differences between mean shifts were 0.32 V off, where 0.25 was allowed and predicting no change gives 0.44. That supports a large change's direction, and not its size. The other quantities are unchecked. No measured shift was compared for Ac. No measured shift was compared for Ge.", "limits": "There is no silicon channel, gate metal or fixed charge, and the layer was put at the interface by hand. The potentials have no explicit long-range electrostatics. PET-MAD's energies favour large dipoles more than r²SCAN's do, so it probably exaggerates differences between layers. The slab's free faces can set its gap. The melt's height is fixed by an assumed volume for each oxide, which the added thickness mostly repeats.", "note": "This is one small glass. Its step scatters from glass to glass by 0.6 to 1.2 V, depending on the layer, so only the mean of many is a prediction. A state's shares are as the DFT code divides it among the atoms, and another division would give other shares.", "zero_of_the_shifts": "The blank only adds HfO₂ to HfO₂, which should shift nothing, yet its vacuum step lies 0.26 ± 0.05 V from that of the stack with no layer, for an unknown cause. So the zero of these shifts is unsure by about that much, and those from the blank were mostly more negative than the measured ones.", "threshold_shift_of_all_cells_V": {"mean": -0.442, "standard_error": 0.082, "cells": 124, "mean_from_the_stack_with_no_layer": -0.177}, "r2SCAN": {"vacuum_step_hafnia_less_silica_eV": -0.606, "slab_gap_eV": 4.296, "highest_filled_state_shares": {"O": 0.93, "Si": 0.02, "Hf": 0.01, "Ac": 0.04, "Ge": 0.01}, "lowest_empty_state_shares": {"O": 0.4, "Si": 0.0, "Hf": 0.59, "Ac": 0.0, "Ge": 0.0}, "threshold_shift_V": -1.216, "largest_force_left_eV_per_angstrom": 0.069, "dopants": {"Ac": {"effective_coordination_number": 5.39, "oxygen_bond_angstrom": 2.47, "share_of_its_oxygens_on_Si": 0.21, "share_of_its_oxygens_on_Hf": 0.58}, "Ge": {"effective_coordination_number": 4.05, "oxygen_bond_angstrom": 1.772, "share_of_its_oxygens_on_Si": 0.07, "share_of_its_oxygens_on_Hf": 0.67}}, "Si_O_Si_bridges": 45, "oxygens_on_one_Si": 6, "O_O_bonds": 0}, "structure_from_the_learned_potentials": {"cell_angstrom": [10.5, 10.5, 30.0], "elements": "O O Si O O O O O O Si Si Si Si O O Si O Si O O O Si Si O O Si O O Si O O O O Si O Si Si O O Si O O O O O O O O Si O O O Si O O O O Si Si Si Si O Si Si O O O O O Si O O Hf O O Hf O Hf Hf O O O Hf Hf O O Hf O Hf O Hf O O O Hf O Hf O O O O O Hf O O O O O O O O O O O O O O O O Hf O O Hf Hf O O O Hf O O Hf Hf O O O Hf O O Hf Hf O Hf Hf Hf O O O O O O O Ac Ge Ge Ac O O O Ge O O O Ac O Ge Ac", "tags": "1100100101001000111011101110101010011110011010010110010101100001001110102121212121212111222222121111122122221112111121111112112222112222122121221111111111111111111111", "positions_angstrom": [[0.337, 3.057, 12.712], [4.259, 8.623, 10.059], [0.344, 5.976, 6.404], [9.718, 9.804, 5.593], [4.389, 2.088, 10.214], [4.152, 6.838, 8.091], [7.251, 0.693, 5.477], [9.451, 4.756, 11.367], [0.529, 8.757, 7.711], [6.554, 10.012, 11.622], [0.458, 9.596, 9.083], [3.5, 6.407, 6.664], [5.695, 5.175, 12.058], [6.832, 5.11, 6.954], [0.654, 3.058, 8.136], [5.507, 4.121, 6.822], [6.665, 10.255, 10.003], [9.424, 8.904, 11.499], [7.99, 5.692, 9.35], [6.113, 8.684, 8.097], [3.104, 0.143, 11.409], [5.305, 3.362, 9.882], [8.449, 5.954, 10.887], [4.323, 5.068, 6.207], [0.033, 9.46, 12.485], [2.961, 9.108, 10.912], [2.378, 3.68, 14.608], [5.189, 3.599, 8.33], [0.601, 2.083, 9.408], [5.562, 2.706, 5.95], [7.083, 5.931, 11.752], [8.28, 10.356, 7.68], [6.231, 0.994, 12.277], [6.818, 10.139, 8.363], [4.544, 0.043, 5.56], [3.162, 1.726, 11.169], [3.134, 2.318, 14.198], [5.523, 8.941, 12.353], [9.617, 9.397, 9.95], [5.759, 1.071, 6.114], [3.595, 9.379, 7.711], [4.746, 6.264, 12.815], [6.769, 2.95, 10.484], [9.48, 6.137, 7.334], [1.86, 2.291, 10.387], [8.721, 3.647, 7.684], [3.735, 7.748, 5.702], [1.656, 8.991, 10.002], [0.486, 8.895, 6.077], [9.796, 2.332, 10.335], [9.28, 7.268, 11.292], [1.92, 6.02, 6.882], [4.563, 8.34, 8.515], [8.353, 2.516, 12.515], [1.916, 9.595, 5.632], [4.864, 4.713, 10.717], [0.292, 7.362, 5.508], [4.441, 7.906, 13.03], [6.79, 2.501, 12.071], [8.717, 0.44, 6.209], [3.476, 9.358, 6.083], [0.119, 4.393, 5.925], [10.071, 3.192, 6.919], [9.607, 3.175, 11.706], [9.642, 1.796, 6.207], [0.574, 0.648, 8.707], [3.023, 8.104, 12.196], [3.326, 2.581, 12.533], [6.021, 3.75, 12.818], [8.234, 5.179, 7.821], [7.998, 9.465, 12.043], [5.866, 0.78, 7.71], [6.657, 5.913, 22.996], [4.367, 8.427, 17.966], [4.908, 7.026, 22.705], [3.515, 9.072, 16.232], [6.656, 4.54, 24.469], [4.936, 4.546, 20.407], [1.41, 3.249, 24.097], [8.36, 0.016, 14.839], [3.159, 4.54, 24.467], [6.684, 0.507, 20.87], [8.409, 8.499, 24.092], [3.143, 1.586, 18.92], [1.411, 9.754, 22.51], [1.168, 8.205, 19.099], [8.342, 4.295, 20.4], [8.421, 0.551, 18.88], [3.157, 5.913, 22.994], [3.158, 9.79, 24.468], [10.158, 0.666, 22.992], [10.158, 4.542, 24.469], [3.158, 2.099, 24.523], [6.658, 7.349, 24.521], [1.497, 9.731, 20.396], [1.41, 4.504, 22.513], [10.273, 6.694, 19.063], [10.085, 5.751, 20.863], [8.186, 3.086, 18.362], [1.689, 3.012, 18.546], [4.707, 5.763, 18.827], [8.406, 4.504, 22.514], [8.409, 3.249, 24.096], [8.544, 5.548, 18.749], [10.158, 2.101, 24.521], [3.157, 7.349, 24.519], [4.908, 1.778, 22.706], [10.158, 7.352, 24.52], [10.081, 4.018, 16.921], [0.98, 6.379, 14.46], [2.329, 0.952, 14.33], [8.407, 9.754, 22.508], [7.479, 8.992, 16.867], [10.158, 10.444, 20.912], [3.281, 8.402, 20.435], [3.11, 0.478, 20.794], [8.408, 7.029, 22.705], [3.135, 5.672, 20.863], [6.71, 5.614, 20.874], [6.654, 1.638, 18.946], [9.022, 8.267, 19.25], [6.53, 3.18, 20.259], [10.337, 2.38, 18.13], [6.658, 0.663, 22.996], [10.153, 3.255, 20.159], [1.415, 8.976, 15.795], [10.158, 9.792, 24.462], [1.409, 8.499, 24.093], [4.908, 9.751, 22.511], [1.41, 1.781, 22.706], [8.277, 9.721, 20.421], [1.576, 4.183, 20.317], [4.909, 4.502, 22.511], [6.659, 2.099, 24.522], [6.659, 9.79, 24.467], [4.909, 8.497, 24.095], [1.497, 5.613, 18.908], [8.408, 1.78, 22.705], [3.158, 0.664, 22.997], [3.082, 6.981, 18.962], [1.408, 7.029, 22.704], [4.93, 9.56, 20.427], [10.157, 5.914, 22.997], [4.909, 3.248, 24.094], [6.651, 1.312, 16.794], [6.551, 8.503, 20.129], [10.245, 7.056, 16.987], [1.297, 0.5, 18.848], [3.334, 0.584, 16.981], [3.402, 3.143, 20.339], [4.149, 8.078, 14.587], [0.025, 0.82, 14.007], [1.169, 7.168, 15.95], [6.996, 10.293, 15.831], [6.596, 7.135, 18.025], [10.343, 1.266, 16.522], [4.995, 0.429, 19.019], [5.238, 10.225, 15.567], [4.828, 1.482, 16.44], [2.686, 7.058, 16.847], [4.772, 2.587, 17.9], [4.595, 2.308, 14.926], [9.919, 9.598, 17.268], [7.214, 5.291, 16.413], [8.444, 4.476, 17.209], [1.831, 5.012, 12.925]]}, "structure_after_r2SCAN": {"cell_angstrom": [10.5, 10.5, 30.0], "elements": "O O Si O O O O O O Si Si Si Si O O Si O Si O O O Si Si O O Si O O Si O O O O Si O Si Si O O Si O O O O O O O O Si O O O Si O O O O Si Si Si Si O Si Si O O O O O Si O O Hf O O Hf O Hf Hf O O O Hf Hf O O Hf O Hf O Hf O O O Hf O Hf O O O O O Hf O O O O O O O O O O O O O O O O Hf O O Hf Hf O O O Hf O O Hf Hf O O O Hf O O Hf Hf O Hf Hf Hf O O O O O O O Ac Ge Ge Ac O O O Ge O O O Ac O Ge Ac", "tags": "1100100101001000111011101110101010011110011010010110010101100001001110102121212121212111222222121111122122221112111121111112112222112222122121221111111111111111111111", "positions_angstrom": [[0.363, 2.997, 12.706], [4.254, 8.61, 10.052], [0.344, 5.976, 6.404], [9.718, 9.804, 5.593], [4.389, 2.027, 10.151], [4.152, 6.838, 8.091], [7.251, 0.693, 5.477], [9.438, 4.716, 11.357], [0.529, 8.757, 7.711], [6.57, 9.983, 11.62], [0.458, 9.596, 9.083], [3.5, 6.407, 6.664], [5.702, 5.141, 12.043], [6.832, 5.11, 6.954], [0.654, 3.058, 8.136], [5.507, 4.121, 6.822], [6.674, 10.25, 9.996], [9.436, 8.873, 11.484], [7.991, 5.679, 9.341], [6.113, 8.684, 8.097], [3.092, 0.124, 11.381], [5.302, 3.315, 9.877], [8.453, 5.923, 10.885], [4.323, 5.068, 6.207], [0.071, 9.404, 12.443], [2.953, 9.088, 10.913], [2.502, 3.611, 14.607], [5.189, 3.599, 8.33], [0.617, 2.083, 9.415], [5.562, 2.706, 5.95], [7.072, 5.913, 11.72], [8.28, 10.356, 7.68], [6.246, 0.964, 12.277], [6.818, 10.139, 8.363], [4.544, 0.043, 5.56], [3.185, 1.704, 11.153], [3.248, 2.254, 14.196], [5.534, 8.909, 12.328], [9.612, 9.384, 9.932], [5.759, 1.071, 6.114], [3.595, 9.379, 7.711], [4.748, 6.232, 12.78], [6.765, 2.909, 10.474], [9.48, 6.137, 7.334], [1.883, 2.304, 10.383], [8.721, 3.647, 7.684], [3.735, 7.748, 5.702], [1.66, 8.965, 9.981], [0.486, 8.895, 6.077], [9.808, 2.324, 10.324], [9.28, 7.243, 11.252], [1.92, 6.02, 6.882], [4.563, 8.34, 8.515], [8.366, 2.478, 12.499], [1.916, 9.595, 5.632], [4.848, 4.655, 10.72], [0.292, 7.362, 5.508], [4.454, 7.874, 13.013], [6.806, 2.471, 12.067], [8.717, 0.44, 6.209], [3.476, 9.358, 6.083], [0.119, 4.393, 5.925], [10.071, 3.192, 6.919], [9.629, 3.145, 11.717], [9.642, 1.796, 6.207], [0.574, 0.648, 8.707], [3.032, 8.084, 12.19], [3.426, 2.531, 12.516], [6.052, 3.73, 12.81], [8.234, 5.179, 7.821], [8.01, 9.431, 12.028], [5.866, 0.78, 7.71], [6.802, 5.684, 22.989], [4.495, 8.274, 18.016], [5.053, 6.798, 22.698], [3.636, 8.95, 16.276], [6.8, 4.311, 24.462], [5.072, 4.339, 20.4], [1.554, 3.021, 24.09], [8.497, -0.203, 14.91], [3.304, 4.312, 24.46], [6.836, 0.308, 20.861], [8.553, 8.271, 24.085], [3.281, 1.408, 18.926], [1.555, 9.526, 22.503], [1.299, 7.998, 19.13], [8.49, 4.084, 20.387], [8.57, 0.344, 18.859], [3.301, 5.684, 22.987], [3.302, 9.561, 24.461], [10.303, 0.438, 22.985], [10.302, 4.314, 24.462], [3.303, 1.871, 24.516], [6.803, 7.121, 24.514], [1.632, 9.543, 20.377], [1.554, 4.275, 22.506], [10.42, 6.498, 19.05], [10.233, 5.537, 20.859], [8.342, 2.877, 18.37], [1.822, 2.822, 18.567], [4.826, 5.564, 18.836], [8.551, 4.276, 22.507], [8.553, 3.02, 24.089], [8.715, 5.322, 18.737], [10.303, 1.872, 24.514], [3.302, 7.12, 24.512], [5.053, 1.549, 22.699], [10.303, 7.124, 24.513], [10.253, 3.783, 16.938], [1.118, 6.333, 14.418], [2.46, 0.882, 14.313], [8.551, 9.525, 22.501], [7.464, 8.794, 16.873], [10.297, 10.25, 20.915], [3.418, 8.205, 20.455], [3.256, 0.277, 20.794], [8.552, 6.8, 22.698], [3.275, 5.464, 20.875], [6.856, 5.408, 20.856], [6.798, 1.441, 18.934], [9.138, 8.054, 19.227], [6.664, 2.98, 20.242], [10.482, 2.137, 18.156], [6.802, 0.435, 22.989], [10.292, 3.042, 20.185], [1.575, 8.825, 15.853], [10.302, 9.564, 24.455], [1.554, 8.271, 24.086], [5.052, 9.522, 22.504], [1.554, 1.552, 22.698], [8.421, 9.517, 20.401], [1.709, 3.992, 20.312], [5.054, 4.273, 22.504], [6.803, 1.871, 24.515], [6.803, 9.562, 24.46], [5.053, 8.268, 24.088], [1.64, 5.416, 18.912], [8.552, 1.552, 22.698], [3.302, 0.435, 22.99], [3.214, 6.797, 18.964], [1.552, 6.801, 22.697], [5.06, 9.36, 20.399], [10.302, 5.686, 22.99], [5.054, 3.02, 24.087], [6.773, 1.152, 16.782], [6.687, 8.316, 20.147], [10.412, 6.828, 16.984], [1.452, 0.309, 18.846], [3.476, 0.456, 16.986], [3.542, 2.949, 20.346], [4.207, 8.013, 14.573], [0.122, 0.76, 14.039], [1.339, 7.01, 15.954], [7.072, 10.119, 15.831], [6.747, 6.88, 18.077], [10.494, 1.066, 16.537], [5.132, 0.265, 19.022], [5.326, 10.129, 15.528], [4.953, 1.372, 16.422], [2.842, 6.877, 16.86], [4.917, 2.436, 17.91], [4.714, 2.235, 14.929], [9.937, 9.366, 17.166], [7.4, 5.062, 16.386], [8.621, 4.256, 17.196], [1.945, 4.927, 12.884]]}, "run_times": ["melt and quench of 2 cells with the learned potential PET-MAD, 64 runs (166 atoms): 2,563 to 6,130 s each on 4 vCPUs (AMD EPYC, Intel Xeon).", "r²SCAN relaxation, 128 runs (166 atoms): 280 to 3,673 s each on 16 vCPUs (AMD EPYC, Intel Xeon).", "HSE06 single point, 4 runs (166 atoms): 729 to 1,142 s each on 16 vCPUs (AMD EPYC)."]}